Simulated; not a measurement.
{"formula": "InP4N7", "space_group": "Pmn2_1", "property": "Bader charges", "method": {"name": "r²SCAN, with Bader's analysis of the density", "program": "our DFT code", "known_error": "In our tests on over 100 crystals, our DFT code's and VASP's mean charges of an element differed by 0.01 e in the median, and by about 0.3 e at most, in perchlorates, where our DFT code's match a calculation with all the electrons."}, "notes": ["Sites are numbered by element in the order of the structure's list, and are given only where an element's atoms differ by 0.05 e or more.", "A Bader charge is not an oxidation state: in a salt it's usually smaller, and in an alloy it also counts how the atoms share the space.", "Our own script averages the atoms' charges, and gives any maximum of the density on a bond between two like atoms of a non-metal or metalloid to those atoms.", "The remaining notes are on the crystal's structure and ground state.", "The gap in r²SCAN is typically 20 to 30% too narrow, by our tests."], "structure": {"cell": {"a": 12.233, "b": 4.982, "c": 4.672}, "sites": [["In", "2a", 0, 0.1729, 0], ["P", "4b", 0.119, 0.673, 0.4816], ["P", "4b", 0.2477, 0.8212, 0.9547], ["N", "2a", 0, 0.7485, 0.3692], ["N", "4b", 0.1345, 0.7532, 0.8101], ["N", "4b", 0.1511, 0.3699, 0.4084], ["N", "4b", 0.2133, 0.8794, 0.3066]], "relaxed_in": "r²SCAN", "starting_structure": "a calculated one from the Alexandria database"}, "values": {"mean_charges_e": {"In": 0.83, "P": 3.63, "N": -2.19}, "charges_of_unlike_sites_e": {"P1": 3.66, "P2": 3.6}, "mean_basin_volumes_Å3": {"In": 24.6, "P": 3.4, "N": 14.9}}, "ground_state": {"method": "r²SCAN", "program": "our DFT code", "energy_above_hull_meV_per_atom": 61, "magnetic_order": "none"}, "run_times": {"this_property": ["Our DFT code, r²SCAN single point with Bader charges (24 atoms, 128 k-points): 67 s on 4 vCPUs (AMD EPYC)."]}}